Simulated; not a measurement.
{"fragment": "CH3NC(CH3)NCH2", "formula": "C4H8N2", "covered_by": "Si*, 24 in the cell, or 17.7 a nm²", "face": "Ru(10-15)", "about": "Part of a network of reactions for the thermal atomic layer deposition of Ru on itself. The slab was cut from the crystal at rev-vdW-DF2's lattice (a = 2.711, c = 4.276 Å), and is 7.2 Å thick, with its lowest 50% of atoms held. It has narrow (0001) terraces, between steps of both close-packed sorts. In rev-vdW-DF2's tests of this slab with Cl, CO and an adatom, a finer k-mesh than the energies' moved an energy of adsorption by up to 0.01 eV (0.6%), a wider cell (where the site was the same) by 0.01 eV (0.6%), and more held layers by 0.13 eV (7.0%), where the percentages are of those energies' mean size.", "method": "Plane-wave PAW DFT in our DFT code. rev-vdW-DF2 made the structures and vibrations, from starts that learned potentials proposed, and r²SCAN+rVV10, optB88-vdW and RPBE are single points on those structures. optB88-vdW is close kin to rev-vdW-DF2, so their agreement shows little. RPBE has no dispersion, so it binds large fragments too weakly, to the slab and to each other. A star marks what is adsorbed. Energies are electronic, with no zero-point energy unless they say so. PET-MAD ran with D3 dispersion. The slab is Ru80, with its lowest 40 atoms held, in a cell of 1.35 nm² by 27.5 Å, with a dipole correction. Its k-mesh is 2×2 shifted for structures and 3×3 for energies, which are extrapolated from a Gaussian smearing of 0.2 eV. Each energy had a search for lower electronic states. rev-vdW-DF2's also tested for a magnet, and the other methods have spin only where it found one. In a bond or a structure the slab's atoms are marked (s) and the layer's (l), and z is from the slab's highest atom under the layer alone. Atoms count as bonded within 1.22 times the sum of their covalent radii plus 0.1 Å, and hollows of different stacking aren't told apart. Wavenumbers are with the slab held still, so by the reduced mass the stretch of a bond to one of its atoms is too low, by up to about half where that atom is much the lighter. The layer is held still too, so the stretch of a heavy atom's bond to one of its light atoms can be several times too low. The layer serves as the surface. Its atoms stay near their places in the lowest arrangement found in which all touch the slab, and none of the slab's moves by over about 1.8 Å. Each energy is taken against that layer alone. Whatever the equation names is added to the whole layer. Whether such a layer would form, or last at a process's temperature, isn't tested here.", "the_layer_alone_in_rev-vdW-DF2": {"copies_by_their_bonds": {"Si to 5 Ru": 8, "Si to 2 Ru": 7, "Si to 3 Ru": 6, "Si to 1 Ru": 3}, "contacts_of_bonding_length_between_copies": {"Si–Si": 47}, "it_rebuilds_the_face": "It moves atoms of the slab by up to about 0.9 Å."}, "known_errors": ["Against 9 binding energies of H, O and small molecules on Ru, Rh and Ir, derived from measurements, the mean absolute error was 0.33 eV (29% of the mean size) in rev-vdW-DF2, 0.49 (43%) in r²SCAN+rVV10, 0.33 (29%) in optB88-vdW and 0.29 (25%) in RPBE. In rev-vdW-DF2, all of them were too strong. RPBE's error is mostly that of NH₃ and two alkanes, which it binds too weakly or not at all. In rev-vdW-DF2, 7 differences between them of over 0.2 eV (0.61 on average) were 25% off, and 100% had the right sign. So rev-vdW-DF2 missed our pass mark (0.2 eV and 25%, with differences under 50% off and 85% right in sign). Trends between faces are barely tested. No measured case had a halogen, a precursor or a large ligand, or was on Mo or a compound.", "That check is of clean faces. Among spectators only two values were checked, water's binding among O on Ru and CO's barrier to burning among O on Rh (with 0.44 of a layer, against the measured 0.5), and the mean absolute error was 0.18 eV (20% of the mean size) in rev-vdW-DF2, 0.33 (37%) in r²SCAN+rVV10, 0.18 (21%) in optB88-vdW and 0.27 (30%) in RPBE. These are too few for a pass.", "A lower arrangement may exist. A fragment that is no step's reactant has seldom had such a start.", "Of 161 random states and tops on covered faces, a search twice as long from another seed found one lower by over 0.1 eV for 29 (18%), by 1.12 eV at most, and only a higher one for 25. It found one for 1 of the 2 that had none.", "In 14 random cases with no spin in the narrower cells, VASP's r²SCAN+rVV10 gave the saddles' heights over their two ends within 0.008 eV of this program's on average (1.0% of their mean size), and 0.04 eV at worst."], "search": "The learned potential PET-MAD relaxed 112 starts, and then 96 changes to the lowest. Another learned potential relaxed the lowest again, with more starts. DFT relaxed 4 of the proposed structures.", "reaction": "CH3NC(CH3)NCH2(g) → CH3NC(CH3)NCH2*", "its_energy_eV": {"covered": {"rev-vdW-DF2": -3.58, "r²SCAN+rVV10": -4.08, "optB88-vdW": -3.51, "RPBE": -2.2, "range": "1.88 eV, 56% of their mean size (0.57 eV without RPBE)", "signs": "agree"}, "clean": {"rev-vdW-DF2": -3.74, "r²SCAN+rVV10": -4.12, "optB88-vdW": -3.71, "RPBE": -2.32}}, "rise_from_the_clean_face_eV": {"rev-vdW-DF2": 0.16, "r²SCAN+rVV10": 0.04, "optB88-vdW": 0.19, "RPBE": 0.12, "range": "0.15 eV, 118% of their mean size (0.15 eV without RPBE)", "signs": "agree"}, "in_rev-vdW-DF2": {"bonded": "C to 1 Si; N to 1 Si (×2)", "bonded_on_the_clean_face": "C to 1 Ru; N to 1 Ru (×2)", "bonds_to_the_slab_Å": {"C1–Si(l)": [1.99], "N4–Si(l)": [1.82], "N10–Si(l)": [1.87]}, "own_bonds_Å": {"C1–N4": 1.48, "N4–C5": 1.34, "C5–C6": 1.5, "C5–N10": 1.36, "N10–C11": 1.47}, "bader_charge_e": -1.46, "bader_charges_e": {"C1": -0.27, "N4": -1.41, "C5": 0.99, "C6": 0.02, "N10": -1.36, "C11": 0.31}, "work_function_eV": {"the_layer_alone": 4.59, "with_it": 3.63}, "structure_Å": "C1 0.00 0.00 3.01; H2 -1.08 0.18 3.13; H3 0.53 0.34 3.92; N4 0.27 -1.43 2.72; C5 -0.15 -2.49 3.41; C6 -1.00 -2.31 4.64; H7 -1.17 -1.25 4.84; H8 -0.52 -2.76 5.52; H9 -1.97 -2.80 4.50; N10 0.16 -3.74 3.00; C11 -0.38 -4.88 3.76; H12 -0.09 -4.83 4.82; H13 0.03 -5.80 3.34; H14 -1.48 -4.92 3.68; Si(l) 0.56 0.99 1.38; Si(l) 1.12 -1.66 1.13; Si(l) 1.12 -4.08 1.43"}, "doubts": ["Some of these results are doubtful; see the notes after them."], "notes_on_the_results": {"doubts": ["In rev-vdW-DF2 2 of 4 starts of CH3NC(CH3)NCH2* didn't stay as they were. The lowest of those moved an atom of the surface by 1.9 Å, 0.83 eV below the given state, which may be short-lived.", "The layer itself may not last. In rev-vdW-DF2 a structure of it in which a copy rose out of contact with the slab lay 1.55 eV lower, and was set aside."]}, "run_times": ["a search for a fragment's layers with the learned potential PET-MAD (112 atoms): 3,566 s on 16 vCPUs (AMD EPYC).", "anneals by molecular dynamics, and relaxations with a learned potential, and not DFT (104 atoms): 140 s on one shared H100.", "relaxations with a learned potential, and not DFT, 2 runs (104 to 118 atoms): 2 to 42 s each on one shared H100.", "rev-vdW-DF2 relaxation of a slab in our DFT code, 9 runs (104 to 118 atoms): 182 to 907 s each on 16 vCPUs (AMD EPYC, Intel Xeon).", "rev-vdW-DF2 single point on a slab in our DFT code, with a search for lower electronic states, 4 runs (104 to 118 atoms): 66 to 1,088 s each on 16 vCPUs (AMD EPYC, Intel Xeon).", "a search for a fragment's poses with the learned potential PET-MAD (118 atoms): 1,159 s on 16 vCPUs (AMD EPYC).", "r²SCAN+rVV10 single point on a slab in our DFT code, with a search for lower electronic states, 2 runs (104 to 118 atoms): 229 to 508 s each on 16 vCPUs (AMD EPYC, Intel Xeon).", "optB88-vdW single point on a slab in our DFT code, with a search for lower electronic states, 2 runs (104 to 118 atoms): 91 to 176 s each on 16 vCPUs (AMD EPYC, Intel Xeon).", "RPBE single point on a slab in our DFT code, with a search for lower electronic states, 2 runs (104 to 118 atoms): 129 to 227 s each on 16 vCPUs (Intel Xeon).", "rev-vdW-DF2 force constants of an adsorbate by finite differences in our DFT code, 3 runs (118 atoms): 776 to 961 s each on 16 vCPUs (AMD EPYC)."]}